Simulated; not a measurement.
{"formula": "Tm3Os", "space_group": "Pnma", "property": "surface energy and work function", "of": {"face": "(0 0 1)", "termination": "2 Tm, with Tm at 0.26 Å beneath it as cut"}, "method": {"name": "r²SCAN on a slab", "program": "our DFT code", "known_error": "In our r²SCAN tests, work functions were 0.2 eV too low on average and up to 0.7 (37 faces of 16 crystals), and five elements' mean surface energies within 21% of measurement; compounds' are untested."}, "notes": ["The surface stress is rough: in our test on one face of a metal, it went from 0.8 to 1.9 N/m with the mesh and the thickness.", "The cut breaks 18.6 Tm–Tm (3.42 to 3.47 Å) and 9.3 Tm–Os (2.79 to 2.91 Å) bonds per nm², for the two new faces together.", "The slab is bare and stoichiometric. A learned potential (PET-OMat) chose its cut and starting positions, from which r²SCAN relaxed it. A reconstruction may have been missed, and no other thickness was tried.", "The values leave out spin–orbit coupling.", "The remaining notes are on the crystal's structure and ground state.", "Tm is calculated as trivalent, with its 4f electrons held in the core, so their moment and levels are left out. Its PAW file is pslibrary's, regenerated with an added f projector that was set by agreement with VASP.", "The ground state's values with spin–orbit coupling are our DFT code's without it, plus the changes that VASP finds in r²SCAN, since our DFT code can't add it with our PAW files that hold 4f electrons in the core."], "values": {"surface_energy_J_per_m2": 1.4, "work_function_eV": 2.95, "tensile_surface_stress_averaged_over_directions_N_per_m": 1.1, "outer_atoms_move_out_from_slab_middle_A": {"Tm": -0.01}}, "structure": {"cell": {"a": 7.285, "b": 8.846, "c": 6.202}, "sites": [["Tm", "4c", 0.0406, 0.25, 0.1265], ["Tm", "8d", 0.1739, 0.0626, 0.6679], ["Os", "4c", 0.3831, 0.25, 0.9642]], "relaxed_in": "r²SCAN", "starting_structure": "a calculated one from the Materials Project", "slab": {"atoms": 32, "thickness_A": 12.4, "surface_cell": {"a": 7.28, "b": 8.85, "gamma": 90.0}}}, "ground_state": {"method": "r²SCAN", "program": "our DFT code", "energy_above_hull_meV_per_atom": 0, "magnetic_order_without_4f_moments": "none"}, "notes_on_the_results": {"notes": ["Another cut of this face gives 1.49 J/m²."]}, "run_times": {"this_property": ["The learned potential PET-OMat, first guess at the structure, which DFT may not use (16 atoms): 8 s on 4 vCPUs (Intel Xeon).", "The learned potential PET-OMat, screening and relaxations of candidate slabs, 3 runs (at most 112 atoms): from 45 s (1 face) to 5.0 min (14 faces) on 16 vCPUs, summing to 7.1 min.", "Our DFT code, r²SCAN relaxation in a fixed cell, 4 runs (cell with vacuum): from 41 s (32 atoms, 30 k-points, 5 steps) to 4.2 min (64 atoms, 16 k-points, 8 steps) on 16 vCPUs, summing to 7.3 min.", "Our DFT code, r²SCAN single point, 7 runs: from 29 s (16 atoms, 616 k-points) to 5.2 min (64 atoms, 25 k-points, cell with vacuum) on 16 vCPUs, summing to 10 min.", "Together these used 6.6 vCPU-hours.", "These runs were for 4 cuts of its faces together."]}}